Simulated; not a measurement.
{"formula": "Ti2RhPd", "space_group": "P4/mmm", "property": "relaxed structure and formation energy", "method": {"name": "r²SCAN", "program": "dft", "known_error": "On alloys and other crystals with few anions or none in our tests, it missed measured formation enthalpies by 0.05 eV per atom and volumes by 1.5% on average. Its competing phases and elements may have used any of our builds. Put on one zero, their energies agreed within 0.13 meV per atom in nine of ten, but about one magnetic run in fifty ended in another state."}, "notes": ["A learned potential took the relaxation's first steps, and DFT finished it. No distortion of lower symmetry was looked for, except any that an order of spins or orbitals brings, so the crystal may be unstable against one.", "The hull is built from a list of measured and predicted phases of these elements, in the same method. Most of those were relaxed by a learned potential and then loosely by DFT, which in a few left the potential's cell as it was.", "In our tests the cohesive energies of 22 transition metals missed by 0.4 eV per atom on average, and a compound carries its elements' errors in proportion.", "The states at the Fermi level are averaged over about 0.1 eV.", "The formation energy is relative to ω-Ti (lower in r²SCAN than its usual form), fcc Rh and fcc Pd (ferromagnetic in r²SCAN, unlike the real metal; the moments lower that metal by about 10 meV per Pd atom).", "Our list of phases has no other structure of this formula, so none was compared.", "r²SCAN can give a metal moments that are too large, or that the real one lacks, and can choose the wrong order."], "values": {"formation_energy_eV_per_atom": -0.646, "energy_above_hull_meV_per_atom": 50, "cohesive_energy_eV_per_atom": 5.37, "band_gap_eV": 0.0, "states_at_fermi_level_per_eV_per_atom": 0.88, "unenhanced_sommerfeld_coefficient_mJ_per_K2_per_mol_of_atoms": 2.07, "density_g_per_cm3": 8.4, "volume_Å3_per_atom": 15.07, "magnetic_order": "antiferromagnetic", "kind_of_order_is_decided_in_this_method": true, "net_moment_μB_per_formula_unit": 0.0, "dimensions_of_bonding": 3, "is_polar": false, "nearest_neighbours_Å": {"Ti–Pd": 2.73, "Ti–Rh": 2.73}, "neighbours": {"Ti": "4 Rh at 2.73 Å, 4 Pd at 2.73 Å and 4 Ti at 2.88 Å [cuboctahedron]", "Rh": "8 Ti at 2.73 Å and 4 Pd at 2.88 Å [cuboctahedron]", "Pd": "8 Ti at 2.73 Å and 4 Rh at 2.88 Å [cuboctahedron]"}, "shortest_distances_of_other_pairs_Å": {"Rh–Rh": 3.63, "Pd–Pd": 3.63}, "lowest_mixture_of_other_formulas": [{"formula": "Ti3Pd5", "space_group": "P4/mmm", "share_of_atoms": 0.4, "formation_energy_eV_per_atom": -0.63, "structure_is_from": "the Materials Project"}, {"formula": "Ti2Rh", "space_group": "I4/mmm", "share_of_atoms": 0.3, "formation_energy_eV_per_atom": -0.667, "structure_is_from": "the Materials Project"}, {"formula": "TiRh", "space_group": "Cmcm", "share_of_atoms": 0.3, "formation_energy_eV_per_atom": -0.814, "structure_is_by_analogy": true}], "energy_above_that_mixture_meV_per_atom": 50}, "structure": {"cell": {"a": 4.075, "c": 3.63}, "sites": [["Ti", "2e", 0, 0.5, 0.5], ["Rh", "1a", 0, 0, 0], ["Pd", "1c", 0.5, 0.5, 0]], "relaxed_in": "r²SCAN", "before_relaxation": {"source": "a calculated one from the Alexandria database", "space_group": "P4/mmm", "cell": {"a": 4.076, "c": 3.675}, "sites": [["Ti", "2e", 0, 0.5, 0.5], ["Rh", "1a", 0, 0, 0], ["Pd", "1c", 0.5, 0.5, 0]]}}, "run_times": {"relaxation_and_ground_state": ["The learned potential PET-MAD, first guess at the structure, which DFT may not use (4 atoms): 13 s on 4 vCPUs (AMD EPYC).", "r²SCAN single point, 11 runs: from 9 s (4 atoms, 686 k-points, light settings) to 1.7 min (16 atoms, 192 k-points, spin-polarised, light settings) on 4 vCPUs (Intel Xeon), summing to 7.3 min.", "r²SCAN single point (8 atoms, 1,728 k-points, spin-polarised): 25 s on 16 vCPUs (Intel Xeon).", "r²SCAN relaxation (4 atoms, 600 k-points, spin-polarised, 5 steps): 22 s on 4 vCPUs (Intel Xeon).", "r²SCAN relaxation, 3 runs (spin-polarised, 5 steps): from 11 s (4 atoms, 3,456 k-points) to 33 s (8 atoms, 1,728 k-points) on 16 vCPUs, summing to 70 s.", "r²SCAN single point, 2 runs (spin-polarised, light settings): 50 s (8 atoms, 384 k-points) and 62 s (4 atoms, 686 k-points) on 4 vCPUs (Intel Xeon).", "r²SCAN single point with band energies (8 atoms, 1,728 k-points, bands at 186 k-points, spin-polarised): 59 s on 16 vCPUs (Intel Xeon).", "Together these used 80 vCPU-minutes."]}}